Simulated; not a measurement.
{"formula": "CaSc2S3", "space_group": "P-3m1", "property": "relaxed structure and formation energy", "method": {"name": "r²SCAN", "program": "dft", "known_error": "On compounds other than oxides and halides in our tests, it missed measured formation enthalpies by 0.06 eV per atom and volumes by 1.6% on average. Its competing phases and elements may have used any of our builds. Put on one zero, their energies agreed within 0.13 meV per atom in nine of ten, but about one magnetic run in fifty ended in another state."}, "notes": ["A learned potential took the relaxation's first steps, and DFT finished it. No distortion of lower symmetry was looked for, except any that an order of spins or orbitals brings, so the crystal may be unstable against one.", "The hull is built from a list of measured and predicted phases of these elements, in the same method. Most of those were relaxed by a learned potential and then loosely by DFT, which in a few left the potential's cell as it was.", "In our tests the cohesive energies of 22 transition metals missed by 0.4 eV per atom on average, and a compound carries its elements' errors in proportion.", "The states at the Fermi level are averaged over about 0.1 eV.", "A label such as S1 counts that element's sites, in the structure's order.", "The formation energy is relative to fcc Ca, hcp Sc (ferromagnetic in r²SCAN, unlike the real metal; the moments lower that metal by about 40 meV per Sc atom) and orthorhombic S₈.", "Our list of phases has no other structure of this formula, so none was compared."], "values": {"formation_energy_eV_per_atom": -2.21, "energy_above_hull_meV_per_atom": 26, "cohesive_energy_eV_per_atom": 5.38, "band_gap_eV": 0.0, "states_at_fermi_level_per_eV_per_atom": 0.33, "unenhanced_sommerfeld_coefficient_mJ_per_K2_per_mol_of_atoms": 0.78, "density_g_per_cm3": 3.26, "volume_Å3_per_atom": 19.21, "magnetic_order": "none", "dimensions_of_bonding": 3, "is_polar": false, "nearest_neighbours_Å": {"Sc–S": 2.58, "Ca–S": 2.78}, "neighbours": {"Ca": "6 S at 2.78 Å [CaS₆ octahedron, angles 86 to 94°]", "Sc": "6 S (3 at 2.58 and 3 at 2.68 Å) [ScS₆ octahedron, angles 88 to 94°]", "S1": "6 Sc at 2.58 Å", "S2": "3 Sc at 2.68 Å and 3 Ca at 2.78 Å"}, "shortest_distances_of_other_pairs_Å": {"Sc–Sc": 3.52, "Ca–Ca": 3.79, "Ca–Sc": 3.93}, "lowest_mixture_of_other_formulas": [{"formula": "ScS", "space_group": "P6_3/mmc", "share_of_atoms": 0.667, "formation_energy_eV_per_atom": -2.123, "structure_is_by_analogy": true}, {"formula": "CaS", "space_group": "Fm-3m", "share_of_atoms": 0.333, "formation_energy_eV_per_atom": -2.461, "structure_is_from": "the Materials Project"}], "energy_above_that_mixture_meV_per_atom": 26}, "structure": {"cell": {"a": 3.786, "c": 9.287}, "sites": [["Ca", "1a", 0, 0, 0], ["Sc", "2d", "1/3", "2/3", 0.3515], ["S", "1b", 0, 0, 0.5], ["S", "2d", "1/3", "2/3", 0.8157]], "relaxed_in": "r²SCAN", "before_relaxation": {"source": "a calculated one from the Open Quantum Materials Database", "space_group": "P-3m1", "cell": {"a": 3.787, "c": 9.295}, "sites": [["Ca", "1a", 0, 0, 0], ["Sc", "2d", "1/3", "2/3", 0.3517], ["S", "1b", 0, 0, 0.5], ["S", "2d", "1/3", "2/3", 0.8154]]}}, "notes_on_the_results": {"notes": ["Through its 6 S, Ca shares edges with 6 Ca and 6 Sc, and corners with 6 Sc. Through its 6 S, Sc shares edges with 3 Ca and 9 Sc, and corners with 3 Ca and 3 Sc (Sc–S–Sc 180°).", "No lower state came from starting with parallel or opposed spins."]}, "run_times": {"relaxation_and_ground_state": ["The learned potential PET-MAD, first guess at the structure, which DFT may not use (6 atoms): 15 s on 4 vCPUs (AMD EPYC).", "r²SCAN single point, 11 runs: from 8 s (6 atoms, 243 k-points, light settings) to 25 s (12 atoms, 162 k-points, spin-polarised, light settings) on 4 vCPUs (Intel Xeon), summing to 2.7 min.", "r²SCAN single point, 2 runs (12 atoms, 200 k-points, spin-polarised, light settings): 9 to 11 s each on 16 vCPUs (AMD EPYC).", "r²SCAN relaxation (6 atoms, 400 k-points, 4 steps): 19 s on 4 vCPUs (Intel Xeon).", "r²SCAN single point with band energies (6 atoms, 540 k-points, bands at 235 k-points): 22 s on 4 vCPUs (Intel Xeon).", "Together these used 20 vCPU-minutes."]}}